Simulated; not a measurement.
{"material": "monolayer SnSe on RhTe₂", "family": "contacts to monolayer semiconductors", "design": {"channel": "SnSe", "contact": "RhTe2", "face": null}, "system": "monolayer SnSe on RhTe₂", "channel": "SnSe", "contact": "RhTe₂", "contact_structure": "1T", "contact_face": "(0001)", "method": "One unstrained sheet on a slab of the contact, relaxed in r²SCAN+rVV10 by our DFT code, with 0.1 eV of Gaussian smearing, from a structure that the learned potential PET-MAD had chosen and relaxed. The free sheet's HSE06 band edges, with spin–orbit shifts from r²SCAN in VASP, are placed by the electrostatic potential at the sheet's innermost atoms. The values are the cells' weighted mean.", "check_against_measurements": {"summary": "Against published spectra of 18 monolayers on clean conductors (such as those of Bruix et al.), hole barriers were 0.20 eV off (root mean square, and 0.64 at worst), and the change from one channel to another 0.13 eV off, while three monolayer transistors' electron barriers (Xing et al. and Liu et al.) were 0.16 to 0.63 eV under the calculated ones. The change from one contact to another is much less sure: in those spectra it was 0.23 eV off, no better than predicting no change (0.20), and in devices, mostly of thicker flakes that were calculated as one sheet, it was 0.34 eV off against 0.42, a gain that rests on one laboratory's series, with only 5 of 14 large calculated changes measured at half their size or more. One more measured contact gave no result, as its relaxation didn't settle. A later comparison, with one spectrum each of MoSSe, WSSe, PtTe₂, phosphorene, arsenene and PbI₂ (such as that of Sakano et al.), was worse: their hole barriers were 0.38 eV off (0.73 for phosphorene), and a change of channel 0.41 eV, against 0.73 for predicting none. Beyond those, only the dichalcogenides of Mo and W, PtSe₂, InSe and GaSe were compared. The other properties, the metallic compounds and most of the other contacts weren't.", "properties": {"electron barrier": {"bar": "missed, with an error of 0.23 eV in a change of contact in spectra, against 0.20 for predicting no change, though it met the bar in devices and, over all the spectra, for a change of channel", "least_change_taken_as_resolved": "0.45 eV"}, "hole barrier": {"bar": "missed, with an error of 0.23 eV in a change of contact in spectra, against 0.20 for predicting no change, though it met the bar in devices and, over all the spectra, for a change of channel", "least_change_taken_as_resolved": "0.45 eV"}}, "failed": {"a barrier's change between two contacts, against spectra": "an error in a change of 0.23 eV, against a bar of 0.40 and 0.20 for predicting no change, though it beat that against devices"}}, "limits": "This is an ideal, clean and static contact to an undoped sheet, unlike a metal that is evaporated straight onto one. The free sheet's edges are moved rigidly, which leaves out the contact's screening of the gap and the mixing of their states. Barriers read from transistors can be far lower. Only pure Fe, Co and Ni have spin, and no charge density wave is looked for, though a contact's free top layer can relax into one. The sheet can shift one thin slab's work function by up to about 0.3 eV.", "definitions": "The electron barrier is the sheet's conduction edge less the Fermi level, and the hole barrier the Fermi level less its valence edge. The spacing is between the two facing planes of atoms. The work of separation parts the two without letting either relax.", "free_sheet": {"structure": "puckered", "lattice_A": [4.163, 4.5], "ionisation_energy_eV": 4.752, "electron_affinity_eV": 3.206}, "values": {"electron_barrier_eV": 1.31, "hole_barrier_eV": 0.236, "work_function_of_slab_underside_eV": 5.187, "vacuum_level_change_on_adding_sheet_eV": -0.529, "rigid_work_of_separation_J_per_m2": 0.422, "spacing_between_outer_planes_A": 3.177}, "cells": [{"contact_thickness": "2 layers", "contact_strains": [0.0309, -0.0362], "area_A2": 224.82, "weight": 1, "values": {"electron_barrier_eV": 1.31, "hole_barrier_eV": 0.236, "work_function_of_slab_underside_eV": 5.187, "vacuum_level_change_on_adding_sheet_eV": -0.529, "rigid_work_of_separation_J_per_m2": 0.422, "spacing_between_outer_planes_A": 3.177}, "largest_force_eV_per_A": 0.014, "structure_from_learned_potential": {"cell_A": [[4.163, 13.501, 0.0], [-16.653, 0.0, 0.0], [0.0, 0.0, 28.445]], "symbols": ["Sn", "Sn", "Se", "Se", "Sn", "Sn", "Se", "Se", "Sn", "Sn", "Se", "Se", "Sn", "Sn", "Se", "Se", "Sn", "Sn", "Se", "Se", "Sn", "Sn", "Se", "Se", "Sn", "Sn", "Se", "Se", "Sn", "Sn", "Se", "Se", "Sn", "Sn", "Se", "Se", "Sn", "Sn", "Se", "Se", "Sn", "Sn", "Se", "Se", "Sn", "Sn", "Se", "Se", "Te", "Te", "Te", "Te", "Te", "Te", "Te", "Te", "Te", "Te", "Te", "Te", "Te", "Te", "Te", "Te", "Te", "Rh", "Rh", "Rh", "Rh", "Rh", "Rh", "Rh", "Rh", "Rh", "Rh", "Rh", "Rh", "Rh", "Rh", "Rh", "Rh", "Rh", "Te", "Te", "Te", "Te", "Te", "Te", "Te", "Te", "Te", "Te", "Te", "Te", "Te", "Te", "Te", "Te", "Te", "Te", "Te", "Te", "Te", "Te", "Te", "Te", "Te", "Te", "Te", "Te", "Te", "Te", "Te", "Te", "Te", "Te", "Rh", "Rh", "Rh", "Rh", "Rh", "Rh", "Rh", "Rh", "Rh", "Rh", "Rh", "Rh", "Rh", "Rh", "Rh", "Rh", "Rh", "Te", "Te", "Te", "Te", "Te", "Te", "Te", "Te", "Te", "Te", "Te", "Te", "Te", "Te", "Te", "Te", "Te"], "positions_A": [[-23.994, 11.091, 18.375], [-21.905, 13.399, 21.349], [-23.975, 11.503, 21.078], [-21.886, 13.756, 18.655], [-24.008, 15.616, 18.423], [-21.912, 17.887, 21.335], [-23.991, 16.0, 21.137], [-21.916, 18.233, 18.64], [-24.006, 20.108, 18.404], [-21.917, 22.362, 21.317], [-24.0, 20.49, 21.125], [-21.916, 22.696, 18.621], [-19.794, 11.135, 18.428], [-17.748, 13.41, 21.445], [-19.815, 11.529, 21.166], [-17.684, 13.73, 18.736], [-19.79, 15.585, 18.385], [-17.741, 17.916, 21.393], [-19.812, 16.031, 21.091], [-17.662, 18.236, 18.683], [-19.803, 20.069, 18.362], [-17.738, 22.412, 21.351], [-19.807, 20.517, 21.053], [-17.683, 22.749, 18.645], [-15.663, 11.146, 18.607], [-13.565, 13.385, 21.418], [-15.664, 11.52, 21.329], [-13.649, 13.716, 18.719], [-15.65, 15.656, 18.596], [-13.571, 17.903, 21.406], [-15.654, 16.029, 21.326], [-13.612, 18.232, 18.699], [-15.627, 20.159, 18.522], [-13.585, 22.416, 21.416], [-15.653, 20.528, 21.262], [-13.57, 22.736, 18.703], [-11.513, 11.063, 18.36], [-9.43, 13.342, 21.327], [-11.508, 11.48, 21.08], [-9.416, 13.682, 18.63], [-11.507, 15.556, 18.419], [-9.429, 17.856, 21.371], [-11.506, 15.988, 21.12], [-9.44, 18.195, 18.672], [-11.497, 20.108, 18.537], [-9.415, 22.379, 21.417], [-11.506, 20.511, 21.239], [-9.477, 22.713, 18.72], [0.848, 11.69, 15.371], [0.614, 7.72, 15.352], [0.389, 3.802, 15.342], [0.158, -0.12, 15.332], [-2.665, 10.053, 15.323], [-2.919, 6.116, 15.328], [-3.115, 2.167, 15.354], [-5.81, 12.387, 15.333], [-6.198, 8.476, 15.265], [-6.419, 4.504, 15.299], [-6.552, 0.515, 15.361], [-9.233, 10.925, 15.303], [-9.455, 6.811, 15.427], [-9.648, 2.776, 15.444], [-12.528, 9.424, 15.311], [-12.71, 5.479, 15.255], [-13.006, 1.49, 15.242], [-1.401, 11.96, 13.987], [-1.641, 7.993, 13.975], [-1.879, 4.058, 13.98], [-2.119, 0.116, 13.988], [-4.892, 10.339, 13.921], [-5.17, 6.403, 13.948], [-5.368, 2.443, 13.971], [-8.006, 12.818, 13.912], [-8.495, 8.732, 13.925], [-8.708, 4.707, 13.947], [-8.757, 0.783, 13.944], [-11.422, 11.354, 13.856], [-11.478, 7.424, 13.869], [-11.682, 3.396, 13.901], [1.838, 9.651, 13.993], [1.643, 5.697, 13.968], [-15.284, 1.775, 13.914], [-0.413, 9.898, 12.604], [-0.621, 5.941, 12.605], [-0.901, 2.016, 12.586], [2.962, 11.586, 12.553], [-3.88, 8.268, 12.563], [-4.129, 4.35, 12.588], [-4.367, 0.385, 12.596], [-7.146, 10.651, 12.593], [-7.42, 6.655, 12.601], [-7.578, 2.707, 12.549], [-3.618, 12.223, 12.555], [-10.534, 9.353, 12.38], [-10.731, 5.33, 12.394], [-10.938, 1.217, 12.515], [-13.817, 7.62, 12.599], [-14.006, 3.657, 12.584], [-10.203, 13.239, 12.483], [0.735, 11.912, 9.805], [0.49, 7.942, 9.805], [0.245, 3.971, 9.805], [0.0, 0.0, 9.805], [-2.694, 10.324, 9.805], [-2.939, 6.353, 9.805], [-3.184, 2.382, 9.805], [-5.877, 12.707, 9.805], [-6.122, 8.736, 9.805], [-6.367, 4.765, 9.805], [-6.612, 0.794, 9.805], [-9.306, 11.118, 9.805], [-9.551, 7.148, 9.805], [-9.796, 3.177, 9.805], [-12.734, 9.53, 9.805], [-12.979, 5.559, 9.805], [-13.224, 1.588, 9.805], [-1.469, 12.177, 8.427], [-1.714, 8.206, 8.427], [-1.959, 4.236, 8.427], [-2.204, 0.265, 8.427], [-4.898, 10.589, 8.427], [-5.143, 6.618, 8.427], [-5.388, 2.647, 8.427], [-8.081, 12.971, 8.427], [-8.326, 9.0, 8.427], [-8.571, 5.03, 8.427], [-8.816, 1.059, 8.427], [-11.51, 11.383, 8.427], [-11.755, 7.412, 8.427], [-12.0, 3.441, 8.427], [1.714, 9.795, 8.427], [1.469, 5.824, 8.427], [-15.428, 1.853, 8.427], [-0.49, 10.059, 7.0], [-0.735, 6.089, 7.0], [-0.98, 2.118, 7.0], [2.939, 11.648, 7.0], [-3.918, 8.471, 7.0], [-4.163, 4.5, 7.0], [-4.408, 0.529, 7.0], [-7.102, 10.854, 7.0], [-7.347, 6.883, 7.0], [-7.592, 2.912, 7.0], [-3.673, 12.442, 7.0], [-10.53, 9.265, 7.0], [-10.775, 5.294, 7.0], [-11.02, 1.324, 7.0], [-13.959, 7.677, 7.0], [-14.204, 3.706, 7.0], [-10.285, 13.236, 7.0]]}, "structure_after_dft": {"cell_A": [[4.163, 13.501, 0.0], [-16.653, 0.0, 0.0], [0.0, 0.0, 28.445]], "symbols": ["Sn", "Sn", "Se", "Se", "Sn", "Sn", "Se", "Se", "Sn", "Sn", "Se", "Se", "Sn", "Sn", "Se", "Se", "Sn", "Sn", "Se", "Se", "Sn", "Sn", "Se", "Se", "Sn", "Sn", "Se", "Se", "Sn", "Sn", "Se", "Se", "Sn", "Sn", "Se", "Se", "Sn", "Sn", "Se", "Se", "Sn", "Sn", "Se", "Se", "Sn", "Sn", "Se", "Se", "Te", "Te", "Te", "Te", "Te", "Te", "Te", "Te", "Te", "Te", "Te", "Te", "Te", "Te", "Te", "Te", "Te", "Rh", "Rh", "Rh", "Rh", "Rh", "Rh", "Rh", "Rh", "Rh", "Rh", "Rh", "Rh", "Rh", "Rh", "Rh", "Rh", "Rh", "Te", "Te", "Te", "Te", "Te", "Te", "Te", "Te", "Te", "Te", "Te", "Te", "Te", "Te", "Te", "Te", "Te", "Te", "Te", "Te", "Te", "Te", "Te", "Te", "Te", "Te", "Te", "Te", "Te", "Te", "Te", "Te", "Te", "Te", "Rh", "Rh", "Rh", "Rh", "Rh", "Rh", "Rh", "Rh", "Rh", "Rh", "Rh", "Rh", "Rh", "Rh", "Rh", "Rh", "Rh", "Te", "Te", "Te", "Te", "Te", "Te", "Te", "Te", "Te", "Te", "Te", "Te", "Te", "Te", "Te", "Te", "Te"], "positions_A": [[-24.005, 11.071, 18.374], [-21.905, 13.385, 21.366], [-23.968, 11.496, 21.069], [-21.894, 13.767, 18.681], [-24.026, 15.6, 18.43], [-21.907, 17.866, 21.34], [-23.987, 15.99, 21.136], [-21.921, 18.226, 18.654], [-24.027, 20.097, 18.416], [-21.91, 22.337, 21.33], [-23.996, 20.473, 21.13], [-21.912, 22.675, 18.645], [-19.806, 11.156, 18.403], [-17.753, 13.416, 21.435], [-19.814, 11.537, 21.129], [-17.666, 13.754, 18.732], [-19.799, 15.588, 18.369], [-17.741, 17.916, 21.401], [-19.804, 16.031, 21.068], [-17.645, 18.248, 18.695], [-19.808, 20.049, 18.354], [-17.737, 22.403, 21.366], [-19.798, 20.509, 21.037], [-17.68, 22.764, 18.669], [-15.657, 11.15, 18.614], [-13.551, 13.352, 21.445], [-15.671, 11.524, 21.318], [-13.654, 13.713, 18.755], [-15.636, 15.673, 18.612], [-13.556, 17.877, 21.403], [-15.657, 16.03, 21.325], [-13.62, 18.235, 18.699], [-15.626, 20.178, 18.52], [-13.584, 22.409, 21.396], [-15.654, 20.528, 21.247], [-13.57, 22.76, 18.687], [-11.52, 11.039, 18.366], [-9.429, 13.31, 21.344], [-11.508, 11.454, 21.079], [-9.418, 13.653, 18.66], [-11.509, 15.524, 18.405], [-9.431, 17.826, 21.391], [-11.511, 15.97, 21.098], [-9.448, 18.186, 18.708], [-11.498, 20.09, 18.519], [-9.409, 22.35, 21.448], [-11.518, 20.511, 21.209], [-9.487, 22.71, 18.766], [0.862, 11.649, 15.278], [0.624, 7.685, 15.252], [0.41, 3.764, 15.258], [0.186, -0.177, 15.269], [-2.658, 10.0, 15.266], [-2.926, 6.071, 15.269], [-3.115, 2.127, 15.283], [-5.79, 12.355, 15.296], [-6.193, 8.44, 15.217], [-6.42, 4.46, 15.253], [-6.544, 0.461, 15.309], [-9.232, 10.897, 15.24], [-9.459, 6.757, 15.384], [-9.638, 2.726, 15.4], [-12.505, 9.36, 15.265], [-12.689, 5.443, 15.202], [-12.986, 1.453, 15.177], [-1.408, 11.918, 13.943], [-1.653, 7.946, 13.923], [-1.879, 4.024, 13.934], [-2.1, 0.086, 13.935], [-4.89, 10.319, 13.89], [-5.178, 6.372, 13.901], [-5.381, 2.409, 13.922], [-7.975, 12.776, 13.861], [-8.498, 8.673, 13.89], [-8.718, 4.66, 13.903], [-8.747, 0.756, 13.894], [-11.42, 11.294, 13.802], [-11.442, 7.381, 13.809], [-11.643, 3.371, 13.838], [1.867, 9.617, 13.932], [1.664, 5.666, 13.896], [-15.267, 1.728, 13.851], [-0.401, 9.848, 12.568], [-0.604, 5.895, 12.557], [-0.887, 1.991, 12.537], [2.975, 11.561, 12.495], [-3.89, 8.248, 12.523], [-4.128, 4.318, 12.554], [-4.364, 0.35, 12.568], [-7.14, 10.598, 12.552], [-7.423, 6.602, 12.558], [-7.58, 2.679, 12.504], [-3.623, 12.202, 12.508], [-10.529, 9.315, 12.337], [-10.717, 5.294, 12.344], [-10.922, 1.17, 12.471], [-13.78, 7.588, 12.54], [-13.979, 3.607, 12.536], [-10.199, 13.175, 12.451], [0.735, 11.912, 9.842], [0.49, 7.942, 9.842], [0.245, 3.971, 9.842], [0.0, 0.0, 9.842], [-2.694, 10.324, 9.842], [-2.939, 6.353, 9.842], [-3.184, 2.382, 9.842], [-5.877, 12.707, 9.842], [-6.122, 8.736, 9.842], [-6.367, 4.765, 9.842], [-6.612, 0.794, 9.842], [-9.306, 11.118, 9.842], [-9.551, 7.148, 9.842], [-9.796, 3.177, 9.842], [-12.734, 9.53, 9.842], [-12.979, 5.559, 9.842], [-13.224, 1.588, 9.842], [-1.469, 12.177, 8.471], [-1.714, 8.206, 8.471], [-1.959, 4.236, 8.471], [-2.204, 0.265, 8.471], [-4.898, 10.589, 8.471], [-5.143, 6.618, 8.471], [-5.388, 2.647, 8.471], [-8.081, 12.971, 8.471], [-8.326, 9.0, 8.471], [-8.571, 5.03, 8.471], [-8.816, 1.059, 8.471], [-11.51, 11.383, 8.471], [-11.755, 7.412, 8.471], [-12.0, 3.441, 8.471], [1.714, 9.795, 8.471], [1.469, 5.824, 8.471], [-15.428, 1.853, 8.471], [-0.49, 10.059, 7.052], [-0.735, 6.089, 7.052], [-0.98, 2.118, 7.052], [2.939, 11.648, 7.052], [-3.918, 8.471, 7.052], [-4.163, 4.5, 7.052], [-4.408, 0.529, 7.052], [-7.102, 10.854, 7.052], [-7.347, 6.883, 7.052], [-7.592, 2.912, 7.052], [-3.673, 12.442, 7.052], [-10.53, 9.265, 7.052], [-10.775, 5.294, 7.052], [-11.02, 1.324, 7.052], [-13.959, 7.677, 7.052], [-14.204, 3.706, 7.052], [-10.285, 13.236, 7.052]]}}], "notes_on_the_results": {"notes": ["the contact's top layer has distorted, by up to 0.31 Å, as in a charge density wave that fits this cell or by the sheet's pull, while the slab's bottom was held flat, so the barriers and the step in the vacuum level include any change that this makes in the contact"]}, "run_times": ["starting structure from the learned potential PET-MAD (150 atoms): 90 s on 16 vCPUs (AMD EPYC).", "r²SCAN+rVV10 relaxation in our DFT code (150 atoms): 1,143 s on 60 vCPUs (AMD EPYC).", "r²SCAN+rVV10 single point in our DFT code (150 atoms): 324 s on 60 vCPUs (AMD EPYC).", "r²SCAN+rVV10 single points on the whole and its two parts in our DFT code (150 atoms): 863 s on 60 vCPUs (AMD EPYC)."]}